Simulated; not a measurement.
{"formula": "MoO2", "space_group": "Pnma", "property": "orbital make-up of the electronic states", "method": {"name": "r²SCAN+U (U = 2.7 eV on Mo), with Löwdin's projections of the states", "program": "our DFT code", "known_error": "In our tests on eleven compounds of Cr to Ni, VASP's U, which acts on other orbitals than our DFT code's, gave the d states 1 to 9 points more of the valence edge, in one made the lowest empty state another band's, and moved the d states' centre up by up to 0.4 eV and the anion's p down by up to 0.6 in the five where those were compared, while another choice of orbitals often changes a share by 10 to 60% of itself."}, "notes": ["Our DFT code projects the states on free atoms' orbitals, made orthogonal by Löwdin's method, and our own script averages over energy, so counts and shares are approximate.", "A shell's centre is the mean energy of the middle 80% of its filled states, over all its element's atoms, and its marks are the means around their 10% and 90% points. Its count includes its share of the bonds, so a formally empty shell has one too.", "What a shell has below the lowest energy that is counted, as in the 2s bands of N, O and F, is left out, so its count can be short.", "Energies are from the Fermi level, and states are counted down to −12 eV. A shell may have gaps between its marks, so its centre is a mean and needn't be a level. Weight in a distant band can pull a mark far out, and the centre too.", "The U lowers the filled states of the shell that it acts on and raises the empty ones, so these figures depend on its size.", "Densities of states are of both spins, and are converged to about 5%, except beside narrow peaks and in dips. Those at the Fermi level are averaged over about 0.1 eV, so beside a steep edge they take in its tail.", "The rest of the states lies in shells that aren't named, such as most elements' outer s, or in no orbital, as between the atoms. Most metals' empty p shells aren't projected on, so their neighbours' counts and shares take in part of that weight.", "The remaining notes are on the crystal's structure and ground state.", "r²SCAN+U can choose the wrong magnetic order, or give one to a crystal that really has none."], "caution": "The crystal's structure or ground state is in some doubt; see the notes after the results.", "values": {"filled_shells": {"Mo 4d": {"electrons_per_atom": 3.7, "centre_eV": -4.21, "lower_mark_eV": -7.3, "upper_mark_eV": -0.9}, "O 2p": {"electrons_per_atom": 4.9, "centre_eV": -4.74, "lower_mark_eV": -6.9, "upper_mark_eV": -2.6}}, "states_at_the_fermi_level_per_eV_per_atom": 0.064, "mean_states_per_eV_per_atom_in_ranges_from_the_fermi_level": {"−1.5 to 0 eV": 0.31, "−0.3 to 0 eV": 0.08, "0 to 0.3 eV": 0.18, "0 to 1.5 eV": 0.19}, "shares_at_the_fermi_level_percent": {"Mo 4d": 59, "O 2p": 37, "the rest": 3}, "states_at_the_fermi_level_per_eV_per_atom_of_its_element": {"Mo 4d": 0.11, "O 2p": 0.036}}, "structure": {"cell": {"a": 10.404, "b": 8.872, "c": 4.645}, "sites": [["Mo", "4c", 0.092, 0.25, 0.0124], ["Mo", "8d", 0.1373, 0.5741, 0.4937], ["O", "4c", 0.2688, 0.25, 0.1882], ["O", "4c", 0.4416, 0.25, 0.7582], ["O", "8d", 0.0298, 0.0893, 0.2817], ["O", "8d", 0.1944, 0.0769, 0.7874]], "relaxed_in": "r²SCAN+U (U = 2.7 eV on Mo)", "starting_structure": "a calculated one from the Materials Cloud three-dimensional crystals database, as copied in the data set Massive Atomic Diversity"}, "ground_state": {"method": "r²SCAN+U", "program": "our DFT code", "energy_above_hull_meV_per_atom": 83, "magnetic_order": "ferromagnetic"}, "notes_on_the_results": {"notes": ["Within 1.5 eV of the Fermi level the density of states, per eV and atom and averaged over about 0.1 eV, is highest (0.50) at −1.25 eV. It stays above half of that from −1.93 to −0.38 eV, which reaches beyond those 1.5 eV. Within 1.5 eV of the Fermi level it is lowest (0.051) at −0.05 eV.", "The remaining notes are on the crystal's structure and ground state.", "The crystal's relaxation moved far from the starting structure.", "The crystal lies 83 meV per atom above another structure of this formula, one from the Materials Project in space group P4_2/mnm.", "The electrons with a U may settle in several states, and this is the lowest that a search found in this cell.", "A U works against bonds between atoms of Mo or W, and favours moments in their place. In this crystal, atoms of Mo or W have moments, and their polyhedra share edges or faces. Not all such neighbours really bond. But if these do, their moments, their couplings and the gap may be false, and a form with shorter bonds may be more stable. An oxide may also seem much more stable than it is: of 36 with such moments, the U lowered the energy above the hull in 28, and by over 100 meV per atom in 11.", "The crystal comes out as a metal with its U, which suits insulators: a U favours moments, and an order of charges or orbitals that would open a gap can be missed."]}, "run_times": {"this_property": ["Our DFT code, r²SCAN+U single point with density of states (36 atoms, 128 k-points, 784-point k-mesh for the density of states, spin-polarised): 6.9 min on 16 vCPUs (Intel Xeon)."]}}